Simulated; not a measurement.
{"formula": "ScHfSb2", "space_group": "R-3m", "property": "orbital make-up of the electronic states", "method": {"name": "r²SCAN, with Löwdin's projections of the states", "program": "our DFT code", "known_error": "In our tests on 61 crystals, our DFT code and VASP agreed within 0.05 eV on a centre and 1 point on a share nine times in ten, but another choice of orbitals often changes a share by 10 to 60% of itself, and typically moves a centre by 0.1 eV, or by 0.3 for an early metal's d and 0.7 for a metal's p."}, "notes": ["Our DFT code projects the states on free atoms' orbitals, made orthogonal by Löwdin's method, and our own script averages over energy, so counts and shares are approximate.", "A shell's centre is the mean energy of the middle 80% of its filled states, over all its element's atoms, and its marks are the means around their 10% and 90% points. Its count includes its share of the bonds, so a formally empty shell has one too.", "Energies are from the Fermi level, and states are counted down to −17 eV. A shell may have gaps between its marks, so its centre is a mean and needn't be a level. Weight in a distant band can pull a mark far out, and the centre too.", "Densities of states are of both spins, and are converged to about 5%, except beside narrow peaks and in dips. Those at the Fermi level are averaged over about 0.1 eV, so beside a steep edge they take in its tail.", "The rest of the states lies in shells that aren't named, such as most elements' outer s, or in no orbital, as between the atoms. Most metals' empty p shells aren't projected on, so their neighbours' counts and shares take in part of that weight.", "The d shell of Sc is wide enough to take in part of the neighbours' states, so its weight in the filled states and at the Fermi level can be too high.", "These states are calculated without spin–orbit coupling, which would split Hf 5d and Sb 5p."], "values": {"filled_shells": {"Sc 3d": {"electrons_per_atom": 1.9, "centre_eV": -2.68, "lower_mark_eV": null, "upper_mark_eV": -0.5}, "Hf 5d": {"electrons_per_atom": 3.0, "centre_eV": -3.11, "lower_mark_eV": null, "upper_mark_eV": -0.5}, "Sb 5s": {"electrons_per_atom": 1.5, "centre_eV": -10.22, "lower_mark_eV": -11.1, "upper_mark_eV": -8.5}, "Sb 5p": {"electrons_per_atom": 3.9, "centre_eV": -3.44, "lower_mark_eV": -5.2, "upper_mark_eV": -1.9}}, "states_at_the_fermi_level_per_eV_per_atom": 0.5, "mean_states_per_eV_per_atom_in_ranges_from_the_fermi_level": {"−1.5 to 0 eV": 0.22, "−0.3 to 0 eV": 0.4, "0 to 0.3 eV": 0.51, "0 to 1.5 eV": 1.06}, "shares_at_the_fermi_level_percent": {"Hf 5d": 52, "Sc 3d": 30, "Sb 5p": 11, "Sb 5s": 1, "the rest": 7}, "states_at_the_fermi_level_per_eV_per_atom_of_its_element": {"Sc 3d": 0.6, "Hf 5d": 1.03, "Sb 5s": 0.007, "Sb 5p": 0.11}}, "structure": {"cell": {"a": 4.111, "c": 20.312}, "sites": [["Sc", "3a", 0, 0, 0], ["Hf", "3b", 0, 0, 0.5], ["Sb", "6c", 0, 0, 0.2494]], "relaxed_in": "r²SCAN", "starting_structure": "a calculated one from the Alexandria database"}, "ground_state": {"method": "r²SCAN", "program": "our DFT code", "energy_above_hull_meV_per_atom": 68, "magnetic_order": "none"}, "notes_on_the_results": {"notes": ["Part of Sc 3d lies far down, among the s bands, which pull its lower mark down to −6.8 eV, so that isn't given as a value.", "Part of Hf 5d lies far down, among the s bands, which pull its lower mark down to −7.9 eV, so that isn't given as a value.", "Within 1.5 eV of the Fermi level the density of states, per eV and atom and averaged over about 0.1 eV, is highest (2.38) at the upper end of that range. Within 1.5 eV of the Fermi level it is lowest (0.15) at −1.10 eV."]}, "run_times": {"this_property": ["Our DFT code, r²SCAN single point with density of states (4 atoms, 10×10×10 k-mesh, 19×19×19 k-mesh for the density of states): 16 s on 16 vCPUs (AMD EPYC)."]}}